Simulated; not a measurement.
{"material": "amorphous Al₅₀Si₅₀ oxynitride with 7% N", "nominal_atomic_percent": {"Al": 18.58, "N": 4.4, "O": 58.44, "Si": 18.58}, "how_its_cells_were_made": "The learned potential PET-MAD-S 1.6 cooled 6 melts of about 99 atoms (starting temperature 3800 to 4200 K) at 84 to 92 K/ps, with its pressure corrected to DFT's, to 45% of their starting temperature, and then to 300 K in a few ps. VASP, in r²SCAN+rVV10 without spin, then relaxed each glass's atoms and volume at 0 K. Springs kept the hot anions from pairing. So fast a quench leaves more disorder than a real glass has, and the composition may really crystallise or unmix.", "cell": "Number 6 of 6. One cell's values scatter about the glass's.", "atoms_in_the_cell": {"Al": 18, "N": 4, "O": 57, "Si": 18}, "structure": {"method": "A learned potential's quench, last relaxed in r²SCAN+rVV10 by our DFT code.", "cubic_cell_side_angstrom": 10.445, "positions_angstrom": {"Al": [[0.79, 1.18, 3.21], [1.36, 0.2, 0.77], [6.19, 6.45, 9.61], [1.57, 5.54, 0.37], [5.03, 0.4, 7.9], [8.17, 1.64, 6.75], [1.91, 9.68, 5.1], [1.45, 3.19, 8.83], [7.59, 4.77, 7.64], [8.68, 0.64, 1.19], [3.7, 0.14, 2.63], [5.25, 3.61, 0.72], [6.3, 0.33, 3.24], [6.07, 9.46, 0.45], [9.61, 9.41, 7.15], [0.24, 8.13, 9.82], [7.96, 10.06, 9.2], [8.96, 5.38, 0.18]], "N": [[0.93, 3.6, 5.7], [2.33, 1.36, 2.08], [5.8, 4.99, 7.22], [1.54, 7.37, 2.85]], "O": [[4.24, 7.38, 2.42], [1.09, 10.14, 9.54], [10.31, 0.78, 1.63], [5.05, 7.46, 5.67], [9.31, 8.82, 8.86], [9.86, 1.44, 6.46], [10.43, 3.71, 8.13], [5.46, 3.43, 5.1], [8.89, 4.97, 6.53], [7.73, 1.25, 2.62], [8.38, 5.82, 1.73], [0.85, 9.81, 3.55], [5.29, 5.43, 0.41], [2.7, 6.84, 0.5], [3.77, 2.93, 0.22], [3.41, 10.44, 8.4], [9.1, 3.67, 0.02], [2.07, 4.92, 9.16], [9.18, 8.3, 5.91], [1.65, 1.07, 5.02], [1.52, 7.64, 8.76], [8.12, 0.03, 7.47], [8.55, 1.23, 9.92], [10.43, 6.33, 10.43], [4.86, 1.27, 3.68], [5.3, 2.13, 7.47], [7.95, 6.34, 4.41], [5.23, 3.47, 2.42], [7.9, 3.86, 3.42], [5.32, 10.28, 1.78], [7.82, 9.66, 0.61], [0.3, 8.84, 1.03], [3.49, 6.41, 7.48], [5.16, 9.98, 6.43], [0.94, 5.88, 7.01], [6.27, 9.32, 4.15], [1.0, 9.84, 6.97], [1.75, 4.19, 1.44], [3.4, 3.81, 6.6], [6.59, 2.94, 10.34], [6.12, 5.85, 2.86], [0.03, 6.3, 4.64], [2.61, 5.59, 4.69], [1.88, 8.0, 5.47], [1.42, 2.18, 10.25], [1.69, 1.75, 7.65], [6.1, 10.17, 9.25], [9.94, 2.2, 3.76], [7.6, 1.81, 5.11], [7.86, 2.96, 8.04], [5.76, 7.4, 8.26], [3.11, 3.19, 4.05], [7.74, 5.66, 9.27], [6.04, 7.66, 0.56], [9.32, 8.2, 3.27], [3.61, 9.57, 4.29], [2.81, 9.4, 1.47]], "Si": [[8.36, 2.37, 3.79], [7.66, 5.43, 3.11], [4.69, 2.9, 3.79], [9.19, 7.31, 4.66], [5.04, 9.03, 5.16], [2.5, 4.09, 5.24], [2.8, 7.77, 1.78], [0.31, 8.53, 2.63], [5.02, 3.52, 6.68], [0.86, 1.96, 6.14], [5.04, 6.58, 7.05], [1.57, 6.8, 4.48], [5.39, 6.57, 1.66], [2.38, 2.75, 1.03], [10.43, 4.59, 6.77], [8.03, 2.77, 9.7], [2.04, 6.28, 8.1], [1.86, 0.12, 8.19]]}}, "density": {"method": "The volume that VASP's r²SCAN+rVV10 gave after the learned potential's quench.", "known_error": "It was 4% from the measured density (root mean square) in 45 oxide glasses and dense films.", "g_per_cm3": 2.86}, "thermal_conductivity": {"method": "Calculated by the harmonic theory of Allen and Feldman, in r²SCAN+rVV10 without spin, by our plane-wave PAW DFT code. That relaxed the cell's atoms again at its volume, to 0.003 eV/Å, and found its force constants by perturbation theory, at 500 eV and Γ. They were interpolated to 4×4×4 wavevectors, with the long-ranged forces of the Born charges. A mode's diffusivity sums its couplings to the others by the heat flux, and we gave that sum's delta function a Gaussian's standard deviation of 1.6 meV, which is four spacings of the lower half of the modes. The modes have Bose–Einstein statistics, and the structure is frozen at every temperature. Anharmonicity, the long free paths of sound waves, any electrons' heat and a film's interfaces are left out.", "known_error": "It usually reads low, and it failed its check on films. For about 55 bulk oxide glasses at room temperature, it gave a median 0.8 of the measured value, and 0.65 to 1.1 for eight in ten. About a quarter of those were measured as diffusivities, which we multiplied by our own heat capacities. For 19 oxide and nitride films the median was 0.8 too, but that range was 0.5 to 1.6, and it predicted the changes between one laboratory's films no better than assuming none. In–Zn and In–Ga–Zn oxides read 0.45 to 0.75, and no oxide of Hf or Zr could be checked. Other temperatures are nearly unchecked, and the cold values can be much lower still, as Si₃N₄'s was at 100 K.", "at_300_k_w_per_m_k": 1.13, "along_x_y_and_z_at_300_k_w_per_m_k": [1.06, 1.2, 1.12], "by_temperature_w_per_m_k": {"100 K": 0.484, "150 K": 0.724, "200 K": 0.901, "250 K": 1.03, "300 K": 1.13, "400 K": 1.26, "500 K": 1.34, "600 K": 1.39}}, "dielectric_response": {"method": "Perturbation theory in r²SCAN+rVV10 by our DFT code, on a shifted 2×2×2 mesh, with the ions' part from the harmonic modes at Γ. One soft mode can dominate that part in a cell.", "known_error": "These weren't themselves checked against measurements. In 356 oxide cells both constants were a median 2% above those of a method in VASP, whose static constant erred by about 25% against measured oxides. That one was 1.6 to 1.8 times too high for five of nine films with much La or Zr, and only 0.4 to 0.6 of the four highest measured constants, those of Nb₂O₅, SrTa₂O₆, LaLuO₃ and a bismuth borate.", "electronic_dielectric_constant": 2.67, "static_dielectric_constant": 13.6, "mean_born_charges_e": {"Al": 2.78, "N": -2.04, "O": -1.75, "Si": 3.2}}, "run_times": ["r²SCAN+rVV10 relaxation, perturbation theory with a field and Allen–Feldman sums in our DFT code (97 atoms): 237 s on 16 vCPUs (AMD EPYC)."]}